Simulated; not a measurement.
{"formula": "Ca5Ge2As2", "space_group": "Cmce", "property": "altermagnetism and spin splitting", "method": {"name": "r²SCAN+rVV10", "program": "dft", "known_error": "Its classing of a given order agreed with a second analysis for all 137 antiferromagnets in our tests, so it is as sure as the calculated order and structure."}, "notes": ["These values belong to the calculated collinear order, which may well not be the real one, and another order would have others.", "The remaining notes are on the crystal's structure and ground state.", "r²SCAN+rVV10 can choose the wrong magnetic order, or give one to a crystal that really has none."], "caution": "The crystal's structure or ground state is in some doubt; see the notes after the results.", "values": {"is_altermagnet": false, "largest_spin_moment_within_a_sphere_μB": 0.16, "best_other_order_less_best_altermagnet_meV_per_magnetic_atom": -2.4}, "structure": {"cell": {"a": 15.318, "b": 7.769, "c": 7.788}, "sites": [["Ca", "4a", 0, 0, 0], ["Ca", "16g", 0.1469, 0.1728, 0.3319], ["Ge", "8f", 0, 0.1094, 0.6103], ["As", "8d", 0.1962, 0, 0]], "relaxed_in": "r²SCAN+rVV10", "starting_structure": "a calculated one from the Alexandria database"}, "ground_state": {"method": "r²SCAN+rVV10", "program": "dft", "energy_above_hull_meV_per_atom": 57, "magnetic_order": "antiferromagnetic"}, "notes_on_the_results": {"notes": ["In the calculated order, spins are parallel out to 2.42 Å, and opposed in all of the Ge–Ge pairs at 4.46 Å and in none at 6.31 Å. The real crystal's pattern can be another.", "It isn't an altermagnet, since a translation takes one spin's atoms to the other's, which makes the two spins' bands the same at every k-point. Of the orders that were searched, the best altermagnet lies 2.4 meV per Ge higher. That compares the best order of each sort on the structure and k-points of the search's rougher runs, and so leaves out what each gains by relaxing. The two oppose about the same shares of the near pairs of spins, so a list of orders by those shares may show them as one.", "The remaining notes are on the crystal's structure and ground state.", "In r²SCAN+rVV10, a gap as narrow as this crystal's is often half the real one, or less."]}}